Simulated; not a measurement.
{"formula": "MoRhCu", "space_group": "Imm2", "property": "orbital make-up of the electronic states", "method": {"name": "r²SCAN, with Löwdin's projections of the states", "program": "our DFT code", "known_error": "In our tests on 61 crystals, our DFT code and VASP agreed within 0.05 eV on a centre and 1 point on a share nine times in ten, but another choice of orbitals often changes a share by 10 to 60% of itself, and typically moves a centre by 0.1 eV, or by 0.3 for an early metal's d and 0.7 for a metal's p."}, "notes": ["Our DFT code projects the states on free atoms' orbitals, made orthogonal by Löwdin's method, and our own script averages over energy, so counts and shares are approximate.", "A shell's centre is the mean energy of the middle 80% of its filled states, over all its element's atoms, and its marks are the means around their 10% and 90% points. Its count includes its share of the bonds, so a formally empty shell has one too.", "Energies are from the Fermi level, and states are counted down to −12 eV, or −17 for Mo 4d. A shell may have gaps between its marks, so its centre is a mean and needn't be a level. Weight in a distant band can pull a mark far out, and the centre too.", "Densities of states are of both spins, and are converged to about 5%, except beside narrow peaks and in dips. Those at the Fermi level are averaged over about 0.1 eV, so beside a steep edge they take in its tail.", "The rest of the states lies in shells that aren't named, such as most elements' outer s, or in no orbital, as between the atoms. Most metals' empty p shells aren't projected on, so their neighbours' counts and shares take in part of that weight."], "structure": {"cell": {"a": 2.723, "b": 3.775, "c": 7.924}, "sites": [["Mo", "2a", 0, 0, 0], ["Rh", "2a", 0, 0, 0.3308], ["Cu", "2a", 0, 0, 0.6664]], "relaxed_in": "r²SCAN", "starting_structure": "a calculated one from the Alexandria database"}, "values": {"filled_shells": {"Mo 4d": {"electrons_per_atom": 5.3, "centre_eV": -2.94, "lower_mark_eV": -5.5, "upper_mark_eV": -0.6}, "Rh 4d": {"electrons_per_atom": 8.2, "centre_eV": -3.23, "lower_mark_eV": -5.3, "upper_mark_eV": -1.2}, "Cu 3d": {"electrons_per_atom": 9.6, "centre_eV": -3.42, "lower_mark_eV": -4.9, "upper_mark_eV": -2.0}}, "states_at_the_fermi_level_per_eV_per_atom": 0.6, "mean_states_per_eV_per_atom_in_ranges_from_the_fermi_level": {"−1.5 to 0 eV": 0.73, "−0.3 to 0 eV": 0.59, "0 to 0.3 eV": 0.66, "0 to 1.5 eV": 0.73}, "shares_at_the_fermi_level_percent": {"Mo 4d": 55, "Rh 4d": 26, "Cu 3d": 8, "the rest": 11}, "states_at_the_fermi_level_per_eV_per_atom_of_its_element": {"Mo 4d": 1.0, "Rh 4d": 0.46, "Cu 3d": 0.15}}, "ground_state": {"method": "r²SCAN", "program": "our DFT code", "energy_above_hull_meV_per_atom": 82, "magnetic_order": "none"}, "notes_on_the_results": {"notes": ["Within 1.5 eV of the Fermi level the density of states, per eV and atom and averaged over about 0.1 eV, is highest (1.47) at the lower end of that range. Within 1.5 eV of the Fermi level it is lowest (0.54) at −0.50 eV."]}, "run_times": {"this_property": ["Our DFT code, r²SCAN single point with density of states (3 atoms, 14×14×14 k-mesh, 25×25×25 k-mesh for the density of states): 23 s on 16 vCPUs (AMD EPYC)."]}}